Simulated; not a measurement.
{"formula": "CuIn2AsTe2", "space_group": "I-4m2", "property": "surface energy and band edges", "of": {"face": "(1 0 1)", "terminations": ["As, with In at 0.34 Å beneath it as cut", "Cu, with Te at 0.31 Å beneath it as cut"]}, "method": {"name": "r²SCAN+rVV10 on a slab", "program": "dft"}, "notes": ["The cut breaks 2.4 Cu–Te (2.57 Å), 2.4 In–As (2.64 Å) and 2.4 In–Te (2.81 Å) bonds per nm², for the two new faces together.", "The slab's two sides differ, so its energy and stress are their means, and any pair of numbers is in the order of the terminations.", "The slab is bare and stoichiometric. A learned potential (PET-OMat) chose its cut.", "The values leave out spin–orbit coupling.", "The remaining notes are on the crystal's structure and ground state.", "r²SCAN+rVV10 puts Cu's and Ag's filled d levels too high, so such a compound's gap is typically 0.6 to 1.1 eV too narrow, and can close.", "With spin–orbit coupling a gap in r²SCAN+rVV10 is usually too narrow, so it needn't be nearer the real one than the gap without."], "caution": "Some of these results are doubtful; see the notes after them.", "values": {"mean_surface_energy_J_per_m2": null, "ionisation_energy_eV": null, "electron_affinity_eV": null}, "structure": {"cell": {"a": 4.356, "c": 18.507}, "sites": [["Cu", "2a", 0, 0, 0], ["In", "4e", 0, 0, 0.3309], ["As", "2c", 0, 0.5, 0.25], ["Te", "4f", 0, 0.5, 0.5735]], "relaxed_in": "r²SCAN+rVV10", "starting_structure": "a calculated one, made by putting other elements into a structure from the Materials Project or the Crystallography Open Database and relaxing it with the learned potential PET-OMat", "slab": {"atoms": 36, "thickness_A": 25.4, "surface_cell": {"a": 4.36, "b": 9.75, "gamma": 102.9}}}, "ground_state": {"method": "r²SCAN+rVV10", "program": "dft", "energy_above_hull_meV_per_atom": 2, "magnetic_order": "none"}, "notes_on_the_results": {"notes": ["As cut, the slab seems to have an electric field inside, from a polar cut or from charge that passes between its sides, and it wasn't relaxed. Another termination of this face needn't have one. Such a field tilts a slab's levels, and makes its energy depend on its thickness. So its figures are unreliable, and none is given as a value."], "on_the_method": {"known_error": "None applies, since it gives no value."}}, "run_times": {"this_property": ["The learned potential PET-OMat, first guess at the structure, which DFT may not use (6 atoms): 11 s on 4 vCPUs (Intel Xeon).", "The learned potential PET-OMat, screening and relaxations of candidate slabs, 4 runs (at most 128 atoms): from 39 s (1 face) to 3.5 min (13 faces) on 16 vCPUs (AMD EPYC), summing to 5.7 min.", "r²SCAN+rVV10 relaxation in a fixed cell, 6 runs (cell with vacuum): from 20 s (24 atoms, 16 k-points, 4 steps) to 1.9 min (48 atoms, 12 k-points, 5 steps) on 16 vCPUs (AMD EPYC), summing to 5.7 min.", "r²SCAN+rVV10 single point, 11 runs (cell with vacuum): from 10 s (24 atoms, 25 k-points) to 2.6 min (36 atoms, 78 k-points) on 16 vCPUs (AMD EPYC), summing to 11 min.", "r²SCAN+rVV10 single point, 7 runs: from 22 s (12 atoms, 100 k-points) to 3.0 min (6 atoms, 1,248 k-points) on 4 vCPUs, summing to 6.4 min.", "r²SCAN+rVV10 single point with band energies, 3 runs (cell with vacuum): from 49 s (36 atoms, 25 k-points, bands at 16 k-points) to 2.1 min (48 atoms, 14 k-points, bands at 15 k-points) on 16 vCPUs (AMD EPYC), summing to 4.8 min.", "r²SCAN+rVV10 single point with band energies, 2 runs (6 atoms, bands at 1 k-point): 12 s (72 k-points) and 14 s (147 k-points) on 4 vCPUs (AMD EPYC).", "HSE06 single point with band energies, 2 runs (6 atoms, 72 k-points): 20 s (bands at 1 k-point) and 32 s (bands at 3 k-points) on 16 vCPUs.", "HSE06 single point, 4 runs: from 14 s (6 atoms, 72 k-points) to 80 min (30 atoms, 6 k-points, cell with vacuum) on 16 vCPUs, summing to 1.7 h.", "Together these used 34 vCPU-hours.", "These runs were for 5 cuts of its faces together."]}}